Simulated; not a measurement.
{"formula": "SmCuTeS", "space_group": "Pbca", "property": "electric field gradients and quadrupole couplings", "method": {"name": "r²SCAN", "program": "our DFT code", "known_error": "In our tests on 74 crystals, 83 quadrupole couplings of various elements lay typically 10% from the measured ones, and within 25% four times in five, though small ones can be far off."}, "notes": ["The gradients are for atoms at rest. Vzz is the tensor's principal value of largest size. A coupling is the size of eQVzz/h, for the isotope's tabulated quadrupole moment Q (Stone, IAEA, INDC(NDS)-0833, 2021).", "Spin–orbit coupling is left out, which can move the gradients at and beside Te. In our tests it moved some heavy elements' by next to nothing, and Bi's in Bi₂Se₃ by over half.", "Any hyperfine field from the 4f moments of Sm is left out.", "The remaining notes are on the crystal's structure and ground state.", "Sm is calculated as trivalent, with its 4f electrons held in the core, so their moment and levels are left out. Its PAW file is pslibrary's, regenerated with an added f projector that was set by agreement with VASP.", "Sm's empty 4f level may really lie below the conduction band, and narrow the gap.", "The ground state's band edges weren't searched for again with spin–orbit coupling, so its gap with that may be too wide. The ground state's two gaps alone don't show whether spin–orbit coupling has inverted the bands.", "r²SCAN puts Cu's and Ag's filled d levels too high, so such a compound's gap is typically 0.6 to 1.1 eV too narrow, and can close.", "With spin–orbit coupling a gap in r²SCAN is usually too narrow, unless the bands are inverted, so it needn't be nearer the real one than the gap without.", "The ground state's values with spin–orbit coupling are our DFT code's without it, plus the changes that VASP finds in r²SCAN, since our DFT code can't add it with our PAW files that hold 4f electrons in the core."], "caution": "Some of these results are doubtful; see the notes after them.", "values": {"sites": {"Sm": {"Vzz_1e21_V_per_m2": null}, "Cu": {"Vzz_1e21_V_per_m2": 1.73, "asymmetry": 0.77, "Vzz_axis": "at 73° to its shortest bond (to S)", "isotope": "63Cu", "quadrupole_coupling_size_MHz": 9.21, "highest_NQR_line_MHz": 5.04}, "Te": {"Vzz_1e21_V_per_m2": 9.44, "asymmetry": 0.57}, "S": {"Vzz_1e21_V_per_m2": 2.45, "asymmetry": 0.94, "isotope": "33S", "quadrupole_coupling_size_MHz": 4.12, "highest_NQR_line_MHz": 2.34}}}, "structure": {"cell": {"a": 7.576, "b": 12.706, "c": 7.554}, "sites": [["Sm", "8c", 0.2408, 0.0678, 0.0226], ["Cu", "8c", 0.0698, 0.2076, 0.6634], ["Te", "8c", 0.2253, 0.6956, 0.3865], ["S", "8c", 0.0023, 0.0382, 0.7401]], "relaxed_in": "r²SCAN", "starting_structure": "a measured one from the Crystallography Open Database"}, "ground_state": {"method": "r²SCAN", "program": "our DFT code", "energy_above_hull_meV_per_atom": 0, "magnetic_order_without_4f_moments": "none"}, "notes_on_the_results": {"notes": ["In 10²¹ V/m², Vzz comes out as −8.96 (asymmetry 0.49) at Sm. That isn't given as a value, since the 4f electrons are frozen as a round shell, which leaves out their own gradient.", "By Löwdin's projections, Cu's d orbitals hold 9.80 electrons, and dxy + dx²−y² − (dxz + dyz)/2 − dz² is +0.01, with z along the axis of Vzz. These counts move charge from anions to cations, so they compare only between sites with like neighbours, and to about 0.03 electron. A positive imbalance makes Vzz more positive, but uneven p orbitals, which aren't counted, often outweigh it.", "Where the asymmetry is near 1, Vzz's sign and axis say little.", "The remaining notes are on the crystal's structure and ground state.", "Learned potentials relaxed some other structures of this formula and put them higher, and DFT didn't calculate them, so one may still be lower."]}, "run_times": {"this_property": ["Our DFT code, r²SCAN single point with electric field gradients (32 atoms, 75 k-points): 35 s on 16 vCPUs (AMD EPYC).", "Our DFT code, r²SCAN single point (32 atoms, 75 k-points): 49 s on 16 vCPUs (AMD EPYC).", "Together these used 22 vCPU-minutes."]}}